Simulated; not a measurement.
{"formula": "Ba2Mg2GeSi", "space_group": "P-6m2", "property": "electric field gradients and quadrupole couplings", "method": {"name": "r²SCAN", "program": "dft", "known_error": "In our tests on 74 crystals, 83 quadrupole couplings of various elements lay typically 10% from the measured ones, and within 25% four times in five, though small ones can be far off."}, "notes": ["The gradients are for atoms at rest. Vzz is the tensor's principal value of largest size. A coupling is the size of eQVzz/h, for the isotope's tabulated quadrupole moment Q (Stone, IAEA, INDC(NDS)-0833, 2021). A site's number counts its element's sites in the structure's order."], "caution": "The crystal's structure or ground state is in some doubt; see the notes after the results.", "structure": {"cell": {"a": 4.712, "c": 9.593}, "sites": [["Ba", "2g", 0, 0, 0.2493], ["Mg", "1c", "1/3", "2/3", 0], ["Mg", "1f", "2/3", "1/3", 0.5], ["Ge", "1d", "1/3", "2/3", 0.5], ["Si", "1e", "2/3", "1/3", 0]], "relaxed_in": "r²SCAN", "starting_structure": "a calculated one from the Open Quantum Materials Database"}, "values": {"sites": {"Ba": {"Vzz_1e21_V_per_m2": -2.83, "asymmetry": 0.0, "isotope": "137Ba", "quadrupole_coupling_size_MHz": 16.1, "highest_NQR_line_MHz": 8.06}, "Mg1": {"Vzz_1e21_V_per_m2": 3.77, "asymmetry": 0.0, "Vzz_axis": "along c", "isotope": "25Mg", "quadrupole_coupling_size_MHz": 18.1, "highest_NQR_line_MHz": 5.44}, "Mg2": {"Vzz_1e21_V_per_m2": 3.63, "asymmetry": 0.0, "Vzz_axis": "along c", "isotope": "25Mg", "quadrupole_coupling_size_MHz": 17.4, "highest_NQR_line_MHz": 5.23}, "Ge": {"Vzz_1e21_V_per_m2": 0.62, "asymmetry": 0.0, "isotope": "73Ge", "quadrupole_coupling_size_MHz": 2.93, "highest_NQR_line_MHz": 0.488}, "Si": {"Vzz_1e21_V_per_m2": 0.147, "asymmetry": 0.0}}}, "ground_state": {"method": "r²SCAN", "program": "dft", "energy_above_hull_meV_per_atom": 91, "magnetic_order": "none"}, "notes_on_the_results": {"notes": ["The remaining notes are on the crystal's structure and ground state.", "Another structure of this formula, one from OQMD in space group P4mm, lies 91 meV per atom below the crystal.", "In r²SCAN, a gap as narrow as this crystal's is often half the real one, or less."]}, "run_times": {"this_property": ["r²SCAN single point with electric field gradients (6 atoms, 256 k-points): 10 s on 4 vCPUs (Intel Xeon)."]}}